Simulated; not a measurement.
{"formula": "C4H12CuN10O2", "space_group": "P2_1/c", "property": "electric field gradients and quadrupole couplings", "method": {"name": "r²SCAN+rVV10", "program": "dft", "known_error": "In our tests on 74 crystals, none a known magnet or with a U, 83 quadrupole couplings lay typically 10% from the measured ones, but small ones can be far off, and in four salts with nearly degenerate d orbitals Fe's Mössbauer splittings were mostly 1.6 to 3 times too large."}, "notes": ["The gradients are for atoms at rest. Vzz is the tensor's principal value of largest size. A coupling is the size of eQVzz/h, for the isotope's tabulated quadrupole moment Q (Stone, IAEA, INDC(NDS)-0833, 2021). A site's number counts its element's sites in the structure's order.", "The gradients are those of the magnetic state, whose order, uneven filling of the orbitals or slight distortion can give a site a gradient or an asymmetry that the structure's symmetry forbids. Where it makes a site's atoms differ, the largest is given. An NQR line leaves out the hyperfine field of that order, which would split it.", "Our tests had no ²H, and no ¹⁴N in a molecule. Where water or a CH₃, NH₃ or NH₄ group turns, a measured coupling is an average, and can be far smaller.", "The remaining notes are on the crystal's structure and ground state.", "Without a U, the gap in r²SCAN+rVV10 of a compound with moments on an open d shell can be several times too narrow.", "r²SCAN+rVV10 can choose the wrong magnetic order, or give one to a crystal that really has none."], "caution": "Some of these results are doubtful; see the notes after them.", "values": {"sites": {"Cu": {"Vzz_1e21_V_per_m2": -15.0, "asymmetry": 0.25, "Vzz_axis": "at 89° to its shortest bond (to N)", "isotope": "63Cu", "quadrupole_coupling_size_MHz": 79.9, "highest_NQR_line_MHz": 40.4}, "C1": {"Vzz_1e21_V_per_m2": -1.79, "asymmetry": 0.88}, "C2": {"Vzz_1e21_V_per_m2": 2.52, "asymmetry": 0.58}, "O": {"Vzz_1e21_V_per_m2": -13.0, "asymmetry": 0.83, "isotope": "17O", "quadrupole_coupling_size_MHz": 8.06, "highest_NQR_line_MHz": 2.19}, "N1": {"Vzz_1e21_V_per_m2": -7.89, "asymmetry": 0.54, "isotope": "14N", "quadrupole_coupling_size_MHz": 3.9, "highest_NQR_line_MHz": 3.45}, "N2": {"Vzz_1e21_V_per_m2": -5.6, "asymmetry": 0.95, "isotope": "14N", "quadrupole_coupling_size_MHz": 2.77, "highest_NQR_line_MHz": 2.73}, "N3": {"Vzz_1e21_V_per_m2": -8.32, "asymmetry": 0.64, "isotope": "14N", "quadrupole_coupling_size_MHz": 4.11, "highest_NQR_line_MHz": 3.74}, "N4": {"Vzz_1e21_V_per_m2": -5.78, "asymmetry": 0.64, "isotope": "14N", "quadrupole_coupling_size_MHz": 2.86, "highest_NQR_line_MHz": 2.6}, "N5": {"Vzz_1e21_V_per_m2": -8.03, "asymmetry": 0.7, "isotope": "14N", "quadrupole_coupling_size_MHz": 3.97, "highest_NQR_line_MHz": 3.67}, "H1": {"Vzz_1e21_V_per_m2": 2.67, "asymmetry": 0.06, "isotope": "2H", "quadrupole_coupling_size_MHz": 0.184, "highest_NQR_line_MHz": 0.141}, "H2": {"Vzz_1e21_V_per_m2": 2.68, "asymmetry": 0.05, "isotope": "2H", "quadrupole_coupling_size_MHz": 0.186, "highest_NQR_line_MHz": 0.141}, "H3": {"Vzz_1e21_V_per_m2": 3.15, "asymmetry": 0.09, "isotope": "2H", "quadrupole_coupling_size_MHz": 0.218, "highest_NQR_line_MHz": 0.168}, "H4": {"Vzz_1e21_V_per_m2": 3.08, "asymmetry": 0.11, "isotope": "2H", "quadrupole_coupling_size_MHz": 0.213, "highest_NQR_line_MHz": 0.165}, "H5": {"Vzz_1e21_V_per_m2": 3.65, "asymmetry": 0.11, "isotope": "2H", "quadrupole_coupling_size_MHz": 0.252, "highest_NQR_line_MHz": 0.196}, "H6": {"Vzz_1e21_V_per_m2": 3.27, "asymmetry": 0.13, "isotope": "2H", "quadrupole_coupling_size_MHz": 0.226, "highest_NQR_line_MHz": 0.177}}}, "structure": {"cell": {"a": 6.795, "b": 8.751, "c": 8.979, "beta": 108.06}, "sites": [["Cu", "2a", 0, 0, 0], ["C", "4e", 0.017, 0.2105, 0.7682], ["C", "4e", 0.2219, 0.2329, 0.888], ["O", "4e", 0.3923, 0.5483, 0.2234], ["N", "4e", 0.0608, 0.7288, 0.3731], ["N", "4e", 0.1173, 0.6122, 0.7032], ["N", "4e", 0.2498, 0.7087, 0.9318], ["N", "4e", 0.2671, 0.0902, 0.9798], ["N", "4e", 0.2833, 0.6133, 0.8304], ["H", "4e", 0.2151, 0.1727, 0.466], ["H", "4e", 0.3407, 0.2597, 0.8333], ["H", "4e", 0.3165, 0.012, 0.9146], ["H", "4e", 0.383, 0.1056, 0.0833], ["H", "4e", 0.3374, 0.6205, 0.1376], ["H", "4e", 0.4917, 0.0133, 0.6893]], "relaxed_in": "r²SCAN+rVV10", "starting_structure": "a measured one from the Crystallography Open Database"}, "ground_state": {"method": "r²SCAN+rVV10", "program": "dft", "energy_above_hull_meV_per_atom": 204, "magnetic_order": "ferromagnetic", "kind_of_order_is_decided_in_this_method": false}, "notes_on_the_results": {"notes": ["By Löwdin's projections, Cu's d orbitals hold 9.33 electrons, and dxy + dx²−y² − (dxz + dyz)/2 − dz² is −0.57, with z along the axis of Vzz. These counts move charge from anions to cations, so they compare only between sites with like neighbours, and to about 0.03 electron. A positive imbalance makes Vzz more positive, but uneven p orbitals, which aren't counted, often outweigh it.", "Where the asymmetry is near 1, Vzz's sign and axis say little.", "The remaining notes are on the crystal's structure and ground state.", "Its volume ends 6% smaller than in the measured structure from which it began. The calculation leaves out thermal and zero-point expansion.", "The magnetic order is undecided, since the lowest states are too close to rank with confidence."]}, "run_times": {"this_property": ["r²SCAN+rVV10 single point with electric field gradients (58 atoms, 72 k-points, spin-polarised): 74 s on 16 vCPUs (AMD EPYC).", "r²SCAN+rVV10 single point (58 atoms, 72 k-points, spin-polarised): 72 s on 16 vCPUs (AMD EPYC).", "Together these used 39 vCPU-minutes."]}}